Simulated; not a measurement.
{"formula": "KPbPS4", "space_group": "Pnma", "property": "relaxed structure and formation energy", "method": {"name": "r²SCAN+rVV10", "program": "dft", "known_error": "On compounds with a large volume per atom in our tests, it missed measured formation enthalpies by 0.06 eV per atom and volumes by 1.7% on average. Its competing phases and elements may have used any of our builds. Put on one zero, their energies agreed within 0.13 meV per atom in nine of ten, but about one magnetic run in fifty ended in another state."}, "notes": ["The values with spin–orbit coupling rest on a further run, with no atom moved. All the others leave it out. In our tests on four compounds of Pb, formation energies lay 0.12 eV per atom below measured enthalpies on average without the coupling, and 0.03 below with it.", "The hull is built from a list of measured and predicted phases of these elements, in the same method. Most of those were relaxed by a learned potential and then loosely by DFT, which in a few left the potential's cell as it was.", "Without spin–orbit coupling, which lowers free atoms of Tl, Pb, Bi and Po, the cohesive energy is too high.", "A label such as S1 counts that element's sites, in the structure's order.", "The formation energy is relative to bcc K, fcc Pb, black P (measured enthalpies usually start from red P or else from white P, which lies higher) and orthorhombic S₈.", "Our list of phases has no other structure of this formula, so none was compared.", "The gap in r²SCAN+rVV10 is typically 20 to 30% too narrow, by our tests.", "With spin–orbit coupling a gap in r²SCAN+rVV10 is usually too narrow, so it needn't be nearer the real one than the gap without."], "caution": "Some of these results are doubtful; see the notes after them.", "structure": {"cell": {"a": 16.575, "b": 6.608, "c": 6.529}, "sites": [["K", "4c", 0.2113, 0.25, -0.0198], ["Pb", "4c", 0.4779, 0.25, 0.7836], ["P", "4c", 0.4024, 0.25, 0.28], ["S", "4c", 0.0235, 0.25, 0.1483], ["S", "4c", 0.3309, 0.25, 0.5333], ["S", "8d", 0.1221, 0.5026, 0.6031]], "relaxed_in": "r²SCAN+rVV10", "before_relaxation": {"source": "a measured one from the Crystallography Open Database", "space_group": "Pnma", "cell": {"a": 17.045, "b": 6.66, "c": 6.473}, "sites": [["K", "4c", 0.2092, 0.25, 0.0003], ["Pb", "4c", 0.4797, 0.25, 0.7861], ["P", "4c", 0.4009, 0.25, 0.2821], ["S", "4c", 0.02, 0.25, 0.1535], ["S", "4c", 0.335, 0.25, 0.5435], ["S", "8d", 0.124, 0.5034, 0.6061]]}}, "values": {"formation_energy_eV_per_atom": -0.82, "energy_above_hull_meV_per_atom": 0, "cohesive_energy_eV_per_atom": 3.66, "band_gap_eV": 2.69, "gap_is_direct": true, "least_direct_gap_eV": 2.69, "density_g_per_cm3": 3.77, "volume_Å3_per_atom": 25.54, "magnetic_order": "none", "formation_energy_with_spin_orbit_eV_per_atom": -0.781, "band_gap_with_spin_orbit_eV": 2.51, "least_direct_gap_with_spin_orbit_eV": 2.51, "dimensions_of_bonding": 3, "is_polar": false, "nearest_neighbours_Å": {"P–S": 2.03, "Pb–S": 2.92, "K–S": 3.3}, "neighbours": {"K": "8 S at 3.30 to 3.53 Å [1 more S at 4.12 Å]", "Pb": "8 S at 2.92 to 3.42 Å [1 more S at 3.79 Å]", "P": "4 S (1 at 2.03, 2 at 2.04 and 1 at 2.06 Å)", "S1": "1 P at 2.06 Å, 3 Pb (1 at 2.92 and 2 at 3.42 Å) and 1 K at 3.30 Å", "S2": "1 P at 2.03 Å, 1 Pb at 2.93 Å (P–S–Pb 88°) and 3 K (2 at 3.39 and 1 at 3.53 Å)", "S3": "1 P at 2.04 Å, 2 Pb at 3.01 and 3.13 Å and 2 K at 3.31 and 3.32 Å"}, "shortest_distances_of_other_pairs_Å": {"Pb–P": 3.47, "K–P": 3.72}, "lowest_mixture_of_other_formulas": [{"formula": "Pb3P2S8", "space_group": "P2_13", "share_of_atoms": 0.619, "formation_energy_eV_per_atom": -0.54, "structure_is_from": "the Materials Project"}, {"formula": "K3PS4", "space_group": "Pnma", "share_of_atoms": 0.381, "formation_energy_eV_per_atom": -1.195, "structure_is_from": "the Materials Project"}], "energy_above_that_mixture_meV_per_atom": -30}, "measured": ["Measured at an unlisted temperature: a = 17.045 Å, b = 6.660 Å and c = 6.473 Å (Solid State Sciences 8, 59, 2006; COD 1528347). The relaxed volume is 2.7% smaller. In the measured cell, the relaxed fractional coordinates put every atom within 0.14 Å of its measured place.", "Measured on KPbPS4 (orthorhombic): density 3.665 g/cm³ (single crystal, calculated from lattice parameters, X-ray).", "Measured: volume 26.24 Å³/atom (diffraction)."], "notes_on_the_results": {"notes": ["DFT reaches this structure both by itself and after a learned potential has taken the relaxation's first steps. Its relaxation looked for no distortion of lower symmetry, except any that an order of spins or orbitals brings. A separate calculation of its harmonic phonons, in the same method, gave an imaginary mode. That may mean that the crystal would distort at 0 K. These values are for the structure as given.", "Through its 8 S, Pb shares edges with 4 Pb and 4 P, and corners with 2 Pb. Through its 4 S, P shares edges with 4 Pb. That count leaves out K.", "The relaxed crystal is itself among the listed phases, one from the Materials Project, and the Materials Project or the COD lists a sample in its space group.", "No moments survive from a start with parallel spins.", "The band gap is direct, at the zone-boundary point k = (0, 0, 0.5). The valence bands are as high at the zone-boundary point k = (0.5, 0, 0.5), to within 0.01 eV. Here k is in the reciprocal axes of the conventional cell."]}, "run_times": {"relaxation_and_ground_state": ["The learned potential PET-MAD, first guess at the structure, which DFT may not use (28 atoms): 19 s on 4 vCPUs (Intel Xeon).", "r²SCAN+rVV10 single point, 3 runs (28 atoms): from 10 s (60 k-points) to 14 s (18 k-points, spin-polarised) on 16 vCPUs (AMD EPYC), summing to 38 s.", "r²SCAN+rVV10 single point (28 atoms, 12 k-points): 14 s on 4 vCPUs (AMD EPYC).", "r²SCAN+rVV10 relaxation, 2 runs (28 atoms): 13 s (12 k-points, 5 steps) and 24 s (18 k-points, 8 steps) on 16 vCPUs (AMD EPYC).", "r²SCAN+rVV10 single point with band energies, 3 runs (28 atoms, 18 k-points): from 11 s (bands at 17 k-points) to 16 s (bands at 26 k-points) on 16 vCPUs (AMD EPYC), summing to 43 s.", "r²SCAN+rVV10+SOC single point with band energies, 2 runs (28 atoms, 12 k-points): 24 s (bands at 14 k-points) and 37 s (with a search for the band edges over many further k-points) on 16 vCPUs (AMD EPYC).", "Together these used 50 vCPU-minutes."]}}